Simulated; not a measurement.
{"formula": "RbLuF4", "space_group": "Cmcm", "property": "spin–orbit splittings at the band edges", "method": {"name": "r²SCAN with spin–orbit coupling", "program": "dft", "known_error": "In our tests on 11 semiconductors with no atom heavier than tellurium, r²SCAN's split-off energies were typically 5% under the measured ones (in Carrier and Wei, arXiv:cond-mat/0403409), while its gaps are usually too narrow, and its spin splittings have had only one test against measurement (Sakano et al., arXiv:1205.3005)."}, "notes": ["The bands, and so the gap, were made self-consistent with spin–orbit coupling, with no atom moved.", "The crystal has an inversion, which with time reversal keeps every level twofold, so no band's spins are split.", "r²SCAN puts lutetium's filled 4f level too high, so it may form the valence top here or mix into it, where a real crystal's doesn't.", "The remaining notes are on the crystal's structure and ground state.", "r²SCAN puts Lu's filled 4f levels above fluorine's 2p band, so a fluoride's gap can be too narrow in r²SCAN. In our tests two Lu fluorides' gaps lay 1.2 to 1.3 eV under those with Y in place of Lu, against 0.2 to 0.3 in HSE06.", "The gap of a halide in r²SCAN is typically 25 to 35% too narrow, by our tests."], "caution": "The crystal's structure or ground state is in some doubt; see the notes after the results.", "values": {"r²SCAN_gap_without_the_coupling_eV": 6.18, "r²SCAN_gap_with_the_coupling_eV": 5.66, "valence_top_at": "Γ", "conduction_bottom_at": "Γ", "valence_spin_splitting_meV": 0, "valence_spin_splitting_coefficient_α_eV_Å": 0, "conduction_spin_splitting_meV": 0, "conduction_spin_splitting_coefficient_α_eV_Å": 0}, "structure": {"cell": {"a": 4.297, "b": 13.196, "c": 8.297}, "sites": [["Rb", "4c", 0, 0.2688, 0.25], ["Lu", "4a", 0, 0, 0], ["F", "4b", 0, 0.5, 0], ["F", "4c", 0, 0.0429, 0.25], ["F", "8f", 0, 0.1545, 0.5579]], "relaxed_in": "r²SCAN", "starting_structure": "a calculated one, made by putting other elements into a structure from the Materials Project or the Crystallography Open Database and relaxing it with the learned potential PET-OMat"}, "ground_state": {"method": "r²SCAN", "program": "dft", "energy_above_hull_meV_per_atom": 53, "magnetic_order": "none"}, "notes_on_the_results": {"notes": ["Without the coupling, neither edge is a threefold level that lies clear of the other bands, so no split-off energy is given.", "The remaining notes are on the crystal's structure and ground state.", "Another structure of this formula, one built by analogy with a form of RbCeF₄, in space group Pnma, lies 18 meV per atom below the crystal."]}, "run_times": {"this_property": ["r²SCAN+SOC single point with band energies (12 atoms, 48 k-points, with a search for the band edges over many further k-points): 7 s on 16 vCPUs (AMD EPYC)."]}}